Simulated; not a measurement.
{"formula": "BaCuScSe3", "space_group": "Cmcm", "property": "Seebeck coefficient against doping and temperature", "of": {"carriers": "electrons"}, "method": {"name": "Boltzmann equation at a constant relaxation time, on HSE06's bands with spin–orbit coupling, as our own script fitted them to its levels and r²SCAN's", "program": "The DFT code and BoltzTraP2 26.3.1", "known_error": "In our tests on 16 doped crystals with gaps under 1 eV in r²SCAN, it missed 66 measured coefficients by 20 μV/K in the median, and nine in ten by under 70. Our checks add no k-points between the lines that a note describes, so a value can occasionally be off by several times what they show, above all where many bands cross near an edge, as in a supercell."}, "notes": ["Each mass is that of one parabolic band with as many electrons and the same conductivity or Seebeck coefficient.", "The values without an axis are for grains of all orientations side by side.", "While one sign of carrier conducts, the coefficient depends on how the relaxation time changes with energy, and not on its length. The second set of values has scattering in proportion to the density of states, which in doped crystals missed measurements by more, nearly always falling short, and sometimes had the wrong sign.", "The highest power factor is sought among the dopings of 10¹⁷ to 10²¹ per cm³ that give the coefficient the carriers' own sign, and leave the Fermi level within 0.5 eV of the gap.", "Doping only moves the Fermi level in the static crystal's bands, which is crude at 10²¹ per cm³. Phonon drag and polarons are left out, and whether the crystal can be so doped or so heated isn't calculated.", "The remaining notes are on the crystal's structure and ground state.", "r²SCAN puts Cu's and Ag's filled d levels too high, so such a compound's gap is typically 0.6 to 1.1 eV too narrow, and can close."], "values": {"net_doping_per_cm3": [1e+18, 1e+19, 1e+20, 1e+21], "seebeck_coefficient_microvolt_per_K": {"300 K": [-436, -243, -87, -24], "600 K": [-529, -332, -152, -46], "900 K": [-585, -388, -200, -68]}, "seebeck_coefficient_with_scattering_by_density_of_states_microvolt_per_K": {"300 K": [-390, -200, -56, 0], "600 K": [-477, -282, -107, -7], "900 K": [-527, -331, -145, -17]}, "seebeck_coefficient_by_axis_microvolt_per_K": {"a": {"300 K": [-438, -245, -89, -29], "600 K": [-532, -336, -157, -56], "900 K": [-592, -394, -208, -80]}, "b": {"300 K": [-437, -244, -86, -4], "600 K": [-526, -330, -148, -13], "900 K": [-574, -377, -187, -24]}, "c": {"300 K": [-432, -239, -83, -21], "600 K": [-521, -325, -144, -38], "900 K": [-574, -377, -188, -55]}}, "conductivity_over_relaxation_time_1e18_per_ohm_m_s": {"300 K": [0.049, 0.48, 4.6, 36], "600 K": [0.047, 0.47, 4.5, 35], "900 K": [0.044, 0.44, 4.3, 34]}, "conductivity_over_relaxation_time_by_axis_1e18_per_ohm_m_s": {"a": {"300 K": [0.084, 0.84, 8.2, 73], "600 K": [0.083, 0.82, 8.1, 72], "900 K": [0.081, 0.8, 7.9, 71]}, "b": {"300 K": [0.033, 0.33, 3.1, 18], "600 K": [0.031, 0.31, 3.0, 17], "900 K": [0.029, 0.29, 2.8, 15]}, "c": {"300 K": [0.029, 0.28, 2.6, 16], "600 K": [0.026, 0.26, 2.4, 16], "900 K": [0.024, 0.24, 2.3, 15]}}, "undoped_seebeck_coefficient_microvolt_per_K": {"600 K": -50, "900 K": -80}, "undoped_seebeck_coefficient_with_scattering_by_density_of_states_microvolt_per_K": {"600 K": -9, "900 K": -141}, "undoped_seebeck_coefficient_by_axis_microvolt_per_K": {"a": {"600 K": -160, "900 K": -198}, "b": {"600 K": -286, "900 K": -224}, "c": {"600 K": 355, "900 K": 271}}, "undoped_conductivity_over_relaxation_time_1e18_per_ohm_m_s": {"600 K": 5.6e-06, "900 K": 0.00089}, "undoped_conductivity_over_relaxation_time_by_axis_1e18_per_ohm_m_s": {"a": {"600 K": 9.1e-06, "900 K": 0.0015}, "b": {"600 K": 3.2e-06, "900 K": 0.00051}, "c": {"600 K": 4.3e-06, "900 K": 0.0007}}, "undoped_carriers_of_each_sign_per_cm3": {"600 K": 62000000000000.0, "900 K": 1.1e+16}, "fermi_level_above_the_conduction_band_bottom_eV": {"300 K": [-0.07, 0.0, 0.11, 0.46], "600 K": [-0.19, -0.07, 0.09, 0.45], "900 K": [-0.33, -0.15, 0.06, 0.44]}, "conductivity_mass_in_electron_masses": {"300 K": [0.58, 0.58, 0.61, 0.79], "600 K": [0.6, 0.61, 0.62, 0.81], "900 K": [0.63, 0.64, 0.65, 0.84]}, "seebeck_mass_in_electron_masses": {"300 K": [0.64, 0.64, 0.66, 0.79], "600 K": [0.66, 0.66, 0.67, 0.78], "900 K": [0.68, 0.68, 0.69, 0.78]}, "highest_power_factor_over_relaxation_time_1e10_W_per_m_K2_s": {"300 K": 3.8, "600 K": 11, "900 K": 19}, "doping_at_that_power_factor_per_cm3": {"300 K": 5e+19, "600 K": 1e+20, "900 K": 3e+20}, "seebeck_coefficient_at_that_power_factor_microvolt_per_K": {"300 K": -130, "600 K": -132, "900 K": -134}, "gap_of_these_bands_eV": 1.37}, "structure": {"cell": {"a": 4.061, "b": 13.928, "c": 10.247}, "sites": [["Ba", "4c", 0, 0.2525, 0.25], ["Cu", "4c", 0, 0.5329, 0.25], ["Sc", "4a", 0, 0, 0], ["Se", "4c", 0, 0.9345, 0.25], ["Se", "8f", 0, 0.3709, 0.5532]], "relaxed_in": "r²SCAN", "starting_structure": "a calculated one, made by putting other elements into a structure from the Materials Project or the Crystallography Open Database and relaxing it with the learned potential PET-OMat"}, "ground_state": {"method": "r²SCAN", "program": "dft", "energy_above_hull_meV_per_atom": 0, "magnetic_order": "none"}, "notes_on_the_results": {"notes": ["The bands are r²SCAN's, corrected by a fit to HSE06's own levels at 39 k-points. Near the edges the fit misses a point that is left out of it by about 3 meV, on average.", "The bands have a gap of 1.37 eV, against a gap of 0.82 eV in r²SCAN with spin–orbit coupling.", "Within 0.3 eV of their bottom, the conduction bands have minima at the zone-boundary point k = (0, 1, 0) (one valley). Here k is in the reciprocal axes of the conventional cell. Valleys with a barrier of under 15 meV between them count as one. Where two bands cross, the interpolation can make the crossing look like a valley.", "The sums count the calculated bands' states within 1.2 eV of the band edges, with BoltzTraP2's limit on the Fermi function's argument (fd._FD_XMAX) set to 60. For the second set, our script finds the mean squared velocity at each energy in bins of 0.005 meV, on up to eight randomly shifted k-meshes.", "BoltzTraP2 interpolated the bands from 343 k-points that symmetry leaves distinct, and misses further points near the edges by about 1 meV. The crystal's lattice planes lie up to 10.2 Å apart, so each k-point near a band edge was put on a line of 12 across the zone, at right angles to those planes. As a check, the sums were repeated with lines of half as many, and with a Fourier series that is smoother from one line to the next, each time with other random shifts. That changes the given tables of Seebeck coefficients and conductivities by 4% or less, with a coefficient's size taken as at least 86 μV/K and at most 500.", "The undoped values hang on the gap, and the coefficient above all on the assumption that electrons and holes have the same relaxation time. At 600 and 900 K they hold only for a perfect crystal, since a real one's defects can outnumber so few carriers. At 300 K so few carriers cross the gap that they aren't given."]}, "run_times": {"this_property": ["r²SCAN+SOC single point with band energies, 5 runs (12 atoms, 80 k-points): from 23 s (bands at 9 k-points) to 46 s (bands at 79 k-points) on 16 vCPUs (AMD EPYC), summing to 3.0 min.", "Gaussian-process model of a hybrid's correction to the bands, 3 runs: 1 to 2 s each on 4 vCPUs (AMD EPYC), summing to 4 s.", "HSE06+SOC single point with band energies, 4 runs (12 atoms, 20 k-points, light settings): from 68 s (bands at 6 k-points) to 72 s (bands at 9 k-points) on 32 vCPUs (AMD EPYC), summing to 4.7 min.", "r²SCAN+SOC single point with band energies, 3 runs (12 atoms, 80 k-points): from 46 s (bands at 63 k-points) to 50 s (bands at 62 k-points) on 16 vCPUs (Intel Xeon), summing to 2.4 min.", "BoltzTraP2, band interpolation and Boltzmann transport, 3 runs (12 atoms, 8 bands): from 7 s to 10 s (both of those: 343 irreducible k-points) on 4 vCPUs (AMD EPYC), summing to 25 s.", "BoltzTraP2, band interpolation and search for valleys (12 atoms, 8 bands, 161 irreducible k-points): 3 s on 4 vCPUs (AMD EPYC).", "Together these used 4.0 vCPU-hours."]}}